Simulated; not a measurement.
{"case": "F as an interstitial at the interface of NiGe(001) on Ge(001)", "method": "The results below are calculated by density functional theory, and not measured. Each follows the name of its functional. The learned potential PET-MAD relaxed 359 starting structures. From its lowest, the roomiest holes, forms found in other regions and displacements of the best, r²SCAN in our DFT code (PAW, 500 eV, Gaussian smearing of 0.1 eV) relaxed 38 to 0.02 eV/Å on a shifted 3×2 k-mesh, and gave the listed sites' values on 5×4. The slab has a dipole correction. Its two ends are held, at the distance that PET-MAD's relaxation or else the clean cell gave, unless r²SCAN's stress across it was over 0.3 GPa and so reset that. HSE06, also in our DFT code, ran on the whole cell at r²SCAN's structures. Its value is its difference from r²SCAN on 2×2, added to r²SCAN's. Taking that on 2×2 with another shift instead moves the energies and shifts that are given by up to 0.01 eV. For 2 of HSE06's sites our DFT code warned that a state with a gap or unpaired electrons might lie lower, which wasn't pursued. Band edges are the bulk crystal's in the same functional, placed in the cell by the potential at its atoms. A site has spin only where a moment is given. Nothing has spin–orbit coupling.", "check_against_measurements": "This method failed its check against measurements: r²SCAN missed 14 segregation and partition energies at silicides and germanides by 0.46 eV (root mean square), against 0.28 eV for guessing zero, though nearly all of those rest on one study each and about half weren't at equilibrium. Its shifts at the lowest site missed 22 measured changes in the effective barrier, mostly at unknown densities of dopant, by 0.26 eV, against 0.29 eV for guessing no change, and had the right sign for only 11 of the 15 that were 0.1 eV or more. No measurement tested the segregation energy from the semiconductor's interior, which site is lowest, the barriers themselves, or any value in HSE06 or at the lower density.", "numerical_checks": "In 24 cases at contacts, r²SCAN single points in VASP came within 0.08 eV of our DFT code's for one segregation energy each and any shift, and a finer k-mesh moved those by up to 0.04 eV. A longer search found no lower site for that energy but for a form of Se in Si that only a dense sheet can take. A slab thinner by a fifth moved four dopants' energies at one contact by up to 0.07 eV from the semiconductor's interior and 0.13 eV from the metal's.", "limits": "This is one ordered interface at 0 K, with one dopant atom in each cell. It has no steps, dislocations, vacancies, clusters or second phases, which can dominate a real sample, and nothing tests whether so much of the dopant would dissolve.", "interface": "Calculated figures here are r²SCAN's, unless another method is named. NiGe (MnP type, space group Pnma, with a = 5.31, b = 3.45 and c = 5.80 Å before straining) is laid with its (001) face on Ge(001), and its [2 1 0] direction along the semiconductor's [0 1 0]. The semiconductor has r²SCAN's own lattice, and the contact is strained to fit it, by +1.7% along that direction and +3.8% across it, with a shear strain of 0.8%. That leaves it under a mean tension of 3.8 GPa, which a relaxed film lacks. That stress lowers a dopant's energy inside the contact by about 0.12 eV for each 5 Å³ that it adds, and does the opposite for one that shrinks the crystal. This orientation was picked because it fits a small cell, and needn't be the one in which a real film grows. The Ge ends in a plane of 5 Ge (a whole one has 6), with 1 bond between those atoms. The next plane has 1 Ni, and the one over it 1 Ge. At the interface, 1 Ni lies off the contact's own sites, and is counted with it. The bonds from the semiconductor to the contact, up to 1.2 times the sum of the covalent radii, are 7 Ge–Ni of 2.35 to 2.53 Å and 5 Ge–Ge of 2.43 to 2.80 Å. The slab has 30 Å of the semiconductor under 17 Å of the contact. The contact's far face is held on the strained crystal's sites, and is bare. Hydrogen closes every bond of the semiconductor's far face. In r²SCAN the Fermi level lies in or close to the valence band, so carriers bend the bands, by 0.06 eV between a depth of 8 Å and where the barrier is read. A test of whether the clean slab would keep a magnetic moment gave no result. The learned potential PET-MAD searched over where each crystal ends and how the two lie, with single atoms of Ni and Ge added or removed, and r²SCAN relaxed 10 of its lowest structures. The lowest of those was taken. Short anneals with that potential then found no lower arrangement of the same atoms. The search may have missed a lower structure, and kept only abrupt ones, so any mixing or further reaction of the two crystals is left out. The structure wasn't compared with a measured one.", "definitions": "The segregation energy is that of the cell with F on the lowest site found at the interface, less that with it on the lowest found in one side's interior, both as an interstitial. It is negative where the dopant prefers the interface, which reaches from about 3.7 Å under the boundary to 3.6 Å over it. The boundary is the height at which Ge, below, meets NiGe. The energies in sites count from that lowest site at the interface. Every cell is neutral and has one dopant, so in an interior too the dopants form a sheet. Its carriers can pass to the other side, 1 to 2 nm away, so that reference isn't a bulk crystal's at a set Fermi level. The shift is the doped cell's barrier for electrons less the clean cell's, from the electrostatic potential at the deep atoms of each side, so that it includes any band bending in the first 1 to 2 nm. The barrier for holes changes by as much the other way. A barrier lies between the Fermi level and a band edge of bulk Ge, and is negative where the Fermi level is in that band. F was also tried in place of Ge or Ni, with DFT only where the potential put that near the lowest. Sites that replace different atoms are compared at the chemical potentials that the crystals Ge and NiGe set.", "warnings": ["HSE06 had a coarse k-mesh here, on which other contacts' shifts were up to about 0.1 eV off.", "In r²SCAN the fit leaves NiGe under a mean tension of 3.8 GPa, which can move a misfitting dopant's energy there by tenths of an eV from a relaxed film's.", "There is no value at a lower density, so how far the results are from a lone dopant's is untested.", "Some of these results are doubtful; see the notes after them."], "dopant_density_in_1e14_per_cm2": 1.03, "segregation_energy_eV": {"from the interior of Ge": {"r2SCAN": -1.62, "HSE06": -1.81}, "from the interior of NiGe": {"r2SCAN": -2.63, "HSE06": -3.03}}, "electron_barrier_shift_eV": {"r2SCAN": 0.01, "HSE06": 0.02}, "lowest_site_at_the_interface": {"relaxed_in": "r2SCAN", "place": "the interface", "sort": "as an interstitial", "height_over_the_boundary_A": -0.2, "neighbours": "1 Ge at 1.81 Å", "largest_move_of_another_atom_A": 0.8}, "partition_energy_eV": {"inside NiGe less inside Ge": {"r2SCAN": 1.01, "HSE06": 1.22}}, "barriers_eV": {"r2SCAN": {"clean": {"for electrons": 0.38, "for holes": -0.03}, "doped": {"for electrons": 0.39, "for holes": -0.04}}, "HSE06": {"clean": {"for electrons": 0.73, "for holes": 0.01}, "doped": {"for electrons": 0.75, "for holes": -0.01}}}, "over_all_sorts_of_site_in_r2SCAN": {"lowest_sort": {"at the interface": "as an interstitial", "inside Ge": "as an interstitial", "inside NiGe": "in place of Ni"}, "segregation_energy_eV": {"from the interior of Ge": -1.62, "from the interior of NiGe": -2.47}, "electron_barrier_shift_eV": 0.01}, "sites": [{"relaxed_in": "r2SCAN", "place": "the interior of Ge", "sort": "as an interstitial", "height_over_the_boundary_A": -14.3, "neighbours": "10 Ge at 2.43 to 2.88 Å", "counts_as_the_interface": false, "energy_eV": {"r2SCAN": 1.62, "HSE06": 1.81}, "raises_the_upper_ends_levels_against_the_lowers_by_eV": {"r2SCAN": -0.18}}, {"relaxed_in": "r2SCAN", "place": "the interface", "sort": "as an interstitial", "height_over_the_boundary_A": -0.9, "neighbours": "2 Ge at 1.94 to 2.03 Å", "largest_move_of_another_atom_A": 0.7, "counts_as_the_interface": true, "energy_eV": {"r2SCAN": 0.27}, "electron_barrier_shift_eV": {"r2SCAN": -0.03}}, {"relaxed_in": "r2SCAN", "place": "the interface", "sort": "as an interstitial", "height_over_the_boundary_A": -0.2, "neighbours": "1 Ge at 1.81 Å", "largest_move_of_another_atom_A": 0.8, "counts_as_the_interface": true, "energy_eV": {"r2SCAN": 0.0, "HSE06": 0.0}, "electron_barrier_shift_eV": {"r2SCAN": 0.01, "HSE06": 0.02}}, {"relaxed_in": "r2SCAN", "place": "the interface", "sort": "as an interstitial", "height_over_the_boundary_A": 0.0, "neighbours": "1 Ge at 1.87 Å and 1 Ni at 2.17 Å", "counts_as_the_interface": true, "energy_eV": {"r2SCAN": 0.5}, "electron_barrier_shift_eV": {"r2SCAN": 0.0}}, {"relaxed_in": "r2SCAN", "place": "the interface", "sort": "as an interstitial", "height_over_the_boundary_A": 0.0, "neighbours": "2 Ge at 1.98 to 2.04 Å", "counts_as_the_interface": true, "energy_eV": {"r2SCAN": 0.49}, "electron_barrier_shift_eV": {"r2SCAN": 0.02}}, {"relaxed_in": "r2SCAN", "place": "the interior of NiGe", "sort": "in place of Ni", "height_over_the_boundary_A": 7.3, "neighbours": "2 Ge at 1.99 to 2.00 Å", "replaces_atom": 187, "moved_off_that_site_A": 1.0, "counts_as_the_interface": false, "energy_eV": {"r2SCAN": 2.47}}, {"relaxed_in": "r2SCAN", "place": "the interior of NiGe", "sort": "as an interstitial", "height_over_the_boundary_A": 7.3, "neighbours": "1 Ge at 1.85 Å and 2 Ni at 2.01 to 2.04 Å", "largest_move_of_another_atom_A": 0.8, "counts_as_the_interface": false, "energy_eV": {"r2SCAN": 2.73}}, {"relaxed_in": "r2SCAN", "place": "the interior of NiGe", "sort": "as an interstitial", "height_over_the_boundary_A": 7.4, "neighbours": "1 Ge at 1.85 Å and 2 Ni at 2.01 to 2.03 Å", "largest_move_of_another_atom_A": 0.8, "counts_as_the_interface": false, "energy_eV": {"r2SCAN": 2.63, "HSE06": 3.03}}], "change_in_an_electrons_potential_energy": {"about": "In r²SCAN, with the dopant on that lowest site: the median over the other atoms in slices of 4 Å, against the deep atoms of Ge.", "height_over_the_boundary_A": [-29, -26, -21, -18, -14, -10, -6, -2, 2, 6, 10, 14, 17], "eV": [0.0, 0.0, 0.0, 0.0, 0.0, 0.01, 0.01, 0.01, -0.03, -0.01, -0.01, -0.02, -0.02]}, "structures": {"about": "Cartesian positions in Å, both relaxed in r²SCAN. The doped one has the lowest site at the interface, and began from PET-MAD's relaxed structure. Atoms count from 1.", "cell": [[4.013, 8.0261, 0.0], [-8.0261, 8.0261, 0.0], [0.0, 0.0, 61.3944]], "boundary_z": 37.74, "held_atoms": [1, 2, 8, 9, 15, 16, 22, 23, 29, 30, 36, 37, 43, 44, 45, 46, 47, 48, 49, 50, 51, 52, 53, 54, 198, 199, 200, 201, 214, 215, 216, 217, 230, 231, 232, 233, 246, 247, 248, 249, 262, 263, 264, 265], "clean": ["Ge -0.010 2.310 7.882", "Ge -2.016 13.998 9.213", "Ge -6.029 7.983 10.627", "Ge -0.009 12.046 12.042", "Ge -4.022 6.026 13.460", "Ge 1.998 10.033 14.879", "Ge -2.014 4.014 16.298", "Ge -0.009 6.323 7.883", "Ge -6.029 9.985 9.212", "Ge -6.029 11.995 10.627", "Ge -4.022 8.033 12.042", "Ge -4.022 10.040 13.460", "Ge -2.015 6.020 14.878", "Ge -2.014 8.026 16.297", "Ge -0.010 10.336 7.882", "Ge 1.997 5.971 9.213", "Ge 1.997 7.983 10.627", "Ge -4.022 12.046 12.042", "Ge -4.022 14.052 13.460", "Ge -2.015 10.033 14.879", "Ge -2.014 12.040 16.298", "Ge -4.023 6.323 7.883", "Ge 1.997 9.985 9.212", "Ge -2.016 3.969 10.627", "Ge 4.004 8.033 12.042", "Ge -0.009 2.014 13.460", "Ge -2.015 14.046 14.878", "Ge -6.028 8.026 16.297", "Ge -4.023 10.336 7.882", "Ge -2.016 5.972 9.213", "Ge -2.016 7.983 10.627", "Ge -0.009 4.020 12.042", "Ge -0.009 6.026 13.460", "Ge -6.028 10.033 14.879", "Ge 1.999 4.014 16.298", "Ge -4.023 14.349 7.883", "Ge -2.016 9.985 9.213", "Ge -2.016 11.995 10.627", "Ge -0.009 8.033 12.042", "Ge -0.009 10.040 13.460", "Ge 1.998 6.020 14.878", "Ge 1.999 8.026 16.297", "H -0.009 3.816 7.617", "H -0.009 1.657 6.500", "H -0.009 5.671 6.500", "H -0.009 7.829 7.618", "H -0.009 11.842 7.617", "H -0.010 9.683 6.500", "H -4.023 7.829 7.619", "H -4.023 5.671 6.500", "H -4.023 11.842 7.617", "H -4.022 9.683 6.500", "H -4.022 13.697 6.500", "H -4.022 15.855 7.619", "Ge 4.005 8.026 17.717", "Ge -0.008 2.006 19.136", "Ge -2.013 14.047 20.558", "Ge -6.026 8.028 21.979", "Ge -0.006 12.037 23.392", "Ge -4.023 6.017 24.809", "Ge 2.003 10.033 26.246", "Ge -2.017 4.018 27.666", "Ge 4.008 8.020 29.077", "Ge -0.008 4.014 17.718", "Ge -0.007 6.021 19.138", "Ge -6.027 10.032 20.555", "Ge 2.000 4.011 21.974", "Ge -4.019 8.030 23.399", "Ge -4.017 10.037 24.821", "Ge -2.018 6.011 26.226", "Ge -2.010 8.018 27.635", "Ge -0.011 4.024 29.090", "Ge -0.007 8.026 17.716", "Ge -0.007 10.032 19.135", "Ge 2.000 6.021 20.558", "Ge 2.001 8.027 21.979", "Ge -4.018 12.037 23.392", "Ge -4.019 14.041 24.811", "Ge -2.006 10.039 26.237", "Ge -2.008 12.048 27.661", "Ge -0.006 7.999 29.053", "Ge -0.008 12.040 17.718", "Ge -4.020 6.021 19.138", "Ge 1.999 10.032 20.556", "Ge -2.013 4.013 21.973", "Ge 4.007 8.028 23.401", "Ge -0.005 2.011 24.821", "Ge -2.014 14.047 26.232", "Ge -6.029 8.028 27.648", "Ge -0.009 12.045 29.094", "Ge -4.021 8.026 17.716", "Ge -4.020 10.032 19.136", "Ge -2.013 6.022 20.557", "Ge -2.012 8.028 21.979", "Ge -0.007 4.011 23.392", "Ge -0.006 6.014 24.814", "Ge -6.025 10.042 26.243", "Ge 2.004 4.020 27.674", "Ge -4.014 8.033 29.049", "Ge -4.021 12.040 17.718", "Ge -4.020 14.047 19.138", "Ge -2.013 10.031 20.554", "Ge -2.012 12.036 21.973", "Ge -0.005 8.026 23.400", "Ge -0.001 10.035 24.819", "Ge 2.002 6.010 26.231", "Ge 2.007 8.012 27.649", "Ge -4.007 12.050 29.091", "Ge -0.029 2.004 30.486", "Ge -5.980 6.053 31.944", "Ge -6.013 8.086 33.363", "Ge -0.015 12.008 34.835", "Ge -4.318 6.027 36.215", "Ge -1.775 1.861 37.879", "Ge -0.001 6.028 30.527", "Ge -6.032 10.030 31.873", "Ge -6.010 12.011 33.302", "Ge -4.066 8.114 34.875", "Ge -3.799 10.168 36.271", "Ge -2.203 6.168 37.468", "Ge -0.026 9.993 30.462", "Ge 2.022 6.033 31.941", "Ge 2.013 8.049 33.367", "Ge -3.920 12.004 34.624", "Ge -4.042 14.004 36.000", "Ge -1.210 8.295 38.191", "Ge -4.005 6.053 30.491", "Ge 1.957 10.012 31.889", "Ge -2.095 3.999 33.280", "Ge 0.011 0.078 34.796", "Ge 0.062 2.116 36.225", "Ge -2.339 13.780 37.760", "Ge -4.012 10.023 30.482", "Ge -2.023 6.055 31.944", "Ge -2.030 8.030 33.438", "Ge -0.078 3.945 34.606", "Ge -0.122 5.911 36.032", "Ge -5.926 10.801 37.437", "Ge -3.991 14.055 30.525", "Ge -2.008 9.978 31.908", "Ge -1.925 12.002 33.270", "Ge 0.029 8.058 34.825", "Ge 0.100 10.015 36.417", "Ge 1.967 5.280 37.155", "Ni 3.095 8.634 39.692", "Ni -2.247 2.904 40.124", "Ge -6.598 7.987 39.125", "Ge 0.147 2.423 40.828", "Ni -6.157 7.175 42.435", "Ni 0.615 1.540 43.161", "Ge 3.528 7.800 41.950", "Ge -1.731 2.178 43.676", "Ni -3.094 5.468 39.695", "Ni -4.514 8.011 40.343", "Ge -0.934 4.591 39.093", "Ge -2.271 7.292 40.908", "Ni -0.583 3.901 42.495", "Ni -1.793 6.332 43.163", "Ge -2.844 4.540 41.877", "Ge -4.094 7.042 43.650", "Ni -5.825 10.209 39.711", "Ni 1.047 4.676 40.367", "Ge -3.565 9.885 39.184", "Ge -4.652 12.094 40.720", "Ni -2.970 8.851 42.465", "Ni -4.157 11.220 43.079", "Ge -5.332 9.458 41.956", "Ge 1.522 3.786 43.652", "Ni -0.166 7.017 39.842", "Ni -1.299 9.533 40.287", "Ge 2.096 6.549 39.221", "Ge 0.980 8.781 40.874", "Ni 2.642 5.521 42.463", "Ni 1.432 7.948 43.144", "Ge 0.300 6.140 42.010", "Ge -0.908 8.626 43.668", "Ni -2.519 12.136 39.567", "Ni -3.809 14.332 40.331", "Ge -0.286 11.487 39.075", "Ge -5.300 5.755 40.758", "Ni 0.206 10.371 42.417", "Ni -0.932 12.802 43.074", "Ge -2.099 11.117 41.816", "Ge -3.275 13.448 43.619", "Ni -1.884 10.416 37.726", "Ni 3.061 8.699 45.282", "Ni -2.165 3.082 45.933", "Ge -6.627 8.052 44.729", "Ge 0.183 2.424 46.475", "Ni -6.181 7.171 48.081", "Ni 3.070 8.724 50.904", "Ni -2.142 3.105 51.550", "Ni 0.638 1.543 48.737", "Ge -6.627 8.059 50.345", "Ge 3.517 7.818 47.536", "Ge -1.704 2.207 49.292", "Ge 0.184 2.464 52.121", "Ni -6.194 7.193 53.686", "Ni 0.628 1.575 54.348", "Ge 3.508 7.854 53.140", "Ge -1.709 2.236 54.894", "Ni -3.357 5.512 45.270", "Ni -4.542 7.932 45.917", "Ge -1.025 4.827 44.752", "Ge -2.215 7.261 46.469", "Ni -0.576 3.951 48.074", "Ni -3.350 5.516 50.901", "Ni -4.549 7.921 51.549", "Ni -1.767 6.363 48.730", "Ge -1.012 4.848 50.339", "Ge -2.912 4.620 47.529", "Ge -4.103 7.032 49.290", "Ge -2.223 7.279 52.121", "Ni -0.576 3.983 53.686", "Ni -1.780 6.391 54.348", "Ge -2.913 4.644 53.140", "Ge -4.117 7.052 54.894", "Ni -5.758 10.323 45.279", "Ni 1.064 4.686 45.925", "Ge -3.416 9.699 44.712", "Ge -4.613 12.070 46.474", "Ni -2.968 8.778 48.080", "Ni -5.760 10.331 50.900", "Ni 1.063 4.710 51.545", "Ni -4.176 11.183 48.739", "Ge -3.416 9.666 50.344", "Ge -5.306 9.434 47.540", "Ge 1.505 3.814 49.286", "Ge -4.633 12.093 52.121", "Ni -2.984 8.799 53.686", "Ni -4.188 11.206 54.348", "Ge -5.321 9.460 53.140", "Ge 1.501 3.841 54.894", "Ni -0.138 7.110 45.266", "Ni -1.343 9.529 45.934", "Ge 2.203 6.430 44.733", "Ge 0.986 8.853 46.480", "Ni 2.644 5.560 48.079", "Ni -0.140 7.118 50.902", "Ni -1.339 9.524 51.554", "Ni 1.440 7.960 48.741", "Ge 2.201 6.451 50.345", "Ge 0.308 6.215 47.530", "Ge -0.897 8.635 49.294", "Ge 0.986 8.884 52.121", "Ni 2.635 5.588 53.686", "Ni 1.431 7.996 54.348", "Ge 0.297 6.249 53.140", "Ge -0.906 8.657 54.894", "Ni -2.541 11.950 45.259", "Ni -3.741 14.330 45.918", "Ge -0.218 11.276 44.697", "Ge -5.419 5.657 46.475", "Ni 0.235 10.379 48.083", "Ni -2.546 11.936 50.901", "Ni -3.749 14.340 51.548", "Ni -0.966 12.791 48.741", "Ge -0.207 11.271 50.343", "Ge -2.100 11.050 47.533", "Ge -3.305 13.451 49.292", "Ge -5.433 5.674 52.121", "Ni 0.227 10.404 53.686", "Ni -0.977 12.812 54.348", "Ge -2.110 11.065 53.140", "Ge -3.314 13.473 54.894"], "doped": ["Ge -0.010 2.310 7.857", "Ge -2.016 13.998 9.188", "Ge -6.026 7.981 10.601", "Ge -0.006 12.035 12.015", "Ge -4.017 6.013 13.432", "Ge 2.003 10.013 14.851", "Ge -2.007 3.992 16.270", "Ge -0.009 6.323 7.857", "Ge -6.029 9.985 9.187", "Ge -6.026 11.993 10.601", "Ge -4.019 8.022 12.016", "Ge -4.017 10.027 13.433", "Ge -2.010 6.000 14.850", "Ge -2.008 8.004 16.268", "Ge -0.010 10.336 7.857", "Ge 1.997 5.972 9.187", "Ge 2.000 7.981 10.601", "Ge -4.019 12.035 12.015", "Ge -4.017 14.039 13.432", "Ge -2.010 10.013 14.851", "Ge -2.007 12.018 16.270", "Ge -4.023 6.323 7.857", "Ge 1.997 9.985 9.187", "Ge -2.013 3.967 10.601", "Ge 4.007 8.022 12.016", "Ge -0.004 2.000 13.433", "Ge -2.010 14.026 14.850", "Ge -6.021 8.004 16.268", "Ge -4.023 10.336 7.857", "Ge -2.016 5.972 9.187", "Ge -2.013 7.981 10.601", "Ge -0.006 4.009 12.015", "Ge -0.004 6.013 13.432", "Ge -6.023 10.013 14.851", "Ge 2.005 3.991 16.270", "Ge -4.023 14.349 7.858", "Ge -2.016 9.985 9.187", "Ge -2.013 11.993 10.601", "Ge -0.006 8.022 12.016", "Ge -0.004 10.026 13.433", "Ge 2.003 6.000 14.850", "Ge 2.006 8.004 16.268", "H -0.009 3.816 7.592", "H -0.009 1.657 6.475", "H -0.009 5.671 6.475", "H -0.009 7.829 7.593", "H -0.009 11.842 7.592", "H -0.010 9.683 6.475", "H -4.023 7.829 7.593", "H -4.023 5.671 6.475", "H -4.023 11.842 7.592", "H -4.022 9.683 6.475", "H -4.022 13.697 6.475", "H -4.022 15.855 7.594", "Ge 4.013 7.997 17.687", "Ge 0.001 1.974 19.105", "Ge -2.004 14.009 20.527", "Ge -6.015 7.988 21.947", "Ge 0.006 11.989 23.358", "Ge -4.008 5.966 24.774", "Ge 2.017 9.979 26.212", "Ge -2.002 3.960 27.636", "Ge 4.025 7.944 29.026", "Ge 0.000 3.985 17.689", "Ge 0.002 5.990 19.107", "Ge -6.018 9.993 20.524", "Ge 2.011 3.971 21.941", "Ge -4.008 7.983 23.367", "Ge -4.005 9.989 24.788", "Ge -2.005 5.954 26.193", "Ge -1.998 7.961 27.598", "Ge 0.006 3.962 29.058", "Ge 0.000 7.997 17.686", "Ge 0.002 10.000 19.105", "Ge 2.009 5.983 20.527", "Ge 2.012 7.987 21.948", "Ge -4.007 11.989 23.358", "Ge -4.005 13.990 24.778", "Ge -1.994 9.985 26.205", "Ge -1.991 11.988 27.633", "Ge 0.009 7.937 29.010", "Ge 0.000 12.011 17.689", "Ge -4.011 5.990 19.107", "Ge 2.008 9.992 20.524", "Ge -2.002 3.971 21.939", "Ge 4.019 7.981 23.369", "Ge 0.008 1.963 24.788", "Ge -1.998 13.985 26.196", "Ge -6.012 7.965 27.606", "Ge 0.009 11.977 29.069", "Ge -4.014 7.997 17.686", "Ge -4.012 10.000 19.105", "Ge -2.004 5.984 20.526", "Ge -2.001 7.988 21.947", "Ge 0.004 3.963 23.358", "Ge 0.005 5.963 24.779", "Ge -6.012 9.986 26.209", "Ge 2.019 3.963 27.640", "Ge -4.001 7.965 29.012", "Ge -4.013 12.011 17.689", "Ge -4.011 14.016 19.108", "Ge -2.004 9.992 20.523", "Ge -2.001 11.996 21.940", "Ge 0.005 7.979 23.369", "Ge 0.012 9.987 24.786", "Ge 2.015 5.951 26.192", "Ge 2.020 7.951 27.606", "Ge -3.993 11.986 29.059", "Ge -0.009 1.922 30.429", "Ge -5.965 5.981 31.916", "Ge -5.988 8.015 33.339", "Ge 0.041 11.901 34.734", "Ge -4.254 5.868 36.139", "Ge -1.759 1.844 37.868", "Ge 0.013 5.972 30.488", "Ge -6.024 9.944 31.825", "Ge -6.036 11.934 33.228", "Ge -4.057 8.024 34.875", "Ge -3.816 10.121 36.244", "Ge -2.176 6.166 37.431", "Ge -0.003 9.918 30.433", "Ge 2.034 5.974 31.905", "Ge 2.055 7.973 33.362", "Ge -3.953 11.892 34.525", "Ge -4.008 13.870 35.931", "Ge -1.185 8.316 38.137", "Ge -3.989 5.988 30.461", "Ge 1.998 9.916 31.845", "Ge -2.049 3.910 33.207", "Ge 0.064 0.001 34.803", "Ge 0.094 2.067 36.210", "Ge -2.229 12.988 37.413", "Ge -3.998 9.954 30.443", "Ge -2.004 5.992 31.910", "Ge -2.021 7.962 33.418", "Ge -0.069 3.883 34.583", "Ge -0.092 5.861 35.999", "Ge -5.919 10.809 37.454", "Ge -3.975 13.991 30.492", "Ge -1.995 9.897 31.867", "Ge -1.917 11.917 33.225", "Ge 0.047 8.000 34.795", "Ge 0.121 9.966 36.385", "Ge 2.000 5.264 37.127", "Ni 3.048 8.651 39.719", "Ni -2.180 2.944 40.116", "Ge -6.652 8.179 39.245", "Ge 0.160 2.473 40.819", "Ni -6.142 7.191 42.459", "Ni 0.622 1.568 43.157", "Ge 3.525 7.827 41.975", "Ge -1.723 2.210 43.675", "Ni -3.159 5.500 39.686", "Ni -4.520 8.038 40.368", "Ge -0.935 4.695 39.119", "Ge -2.257 7.303 40.885", "Ni -0.584 3.940 42.495", "Ni -1.786 6.366 43.153", "Ge -2.844 4.578 41.862", "Ge -4.090 7.055 43.647", "Ni -5.772 10.306 39.749", "Ni 1.058 4.725 40.376", "Ge -3.544 9.839 39.174", "Ge -4.633 12.176 40.738", "Ni -2.961 8.863 42.457", "Ni -4.146 11.248 43.107", "Ge -5.314 9.496 41.984", "Ge 1.527 3.821 43.654", "Ni -0.129 7.060 39.819", "Ni -1.314 9.555 40.262", "Ge 2.140 6.547 39.180", "Ge 0.971 8.825 40.890", "Ni 2.657 5.568 42.478", "Ni 1.427 7.980 43.165", "Ge 0.306 6.185 42.004", "Ge -0.906 8.656 43.673", "Ni -2.529 12.091 39.609", "Ni -3.756 14.400 40.323", "Ge -0.249 11.452 39.127", "Ge -5.365 5.818 40.668", "Ni 0.210 10.412 42.423", "Ni -0.934 12.818 43.043", "Ge -2.101 11.115 41.836", "Ge -3.265 13.477 43.633", "Ni -1.886 10.503 37.698", "Ni 3.064 8.726 45.283", "Ni -2.160 3.105 45.933", "Ge -6.624 8.072 44.729", "Ge 0.188 2.444 46.475", "Ni -6.176 7.184 48.089", "Ni 3.073 8.732 50.903", "Ni -2.139 3.108 51.551", "Ni 0.645 1.558 48.737", "Ge -6.626 8.067 50.347", "Ge 3.520 7.837 47.542", "Ge -1.700 2.220 49.292", "Ge 0.186 2.467 52.122", "Ni -6.194 7.193 53.686", "Ni 0.628 1.575 54.348", "Ge 3.508 7.854 53.140", "Ge -1.709 2.236 54.894", "Ni -3.347 5.537 45.269", "Ni -4.535 7.946 45.920", "Ge -1.022 4.854 44.746", "Ge -2.209 7.281 46.474", "Ni -0.570 3.967 48.078", "Ni -3.347 5.523 50.901", "Ni -4.548 7.925 51.552", "Ni -1.765 6.375 48.736", "Ge -1.010 4.855 50.342", "Ge -2.907 4.636 47.533", "Ge -4.098 7.045 49.293", "Ge -2.221 7.283 52.122", "Ni -0.576 3.983 53.686", "Ni -1.780 6.391 54.348", "Ge -2.913 4.644 53.140", "Ge -4.117 7.052 54.894", "Ni -5.756 10.345 45.281", "Ni 1.063 4.704 45.930", "Ge -3.409 9.712 44.716", "Ge -4.615 12.088 46.476", "Ni -2.965 8.796 48.081", "Ni -5.757 10.338 50.901", "Ni 1.067 4.712 51.549", "Ni -4.172 11.194 48.739", "Ge -3.415 9.675 50.345", "Ge -5.302 9.447 47.540", "Ge 1.510 3.826 49.289", "Ge -4.629 12.098 52.121", "Ni -2.984 8.799 53.686", "Ni -4.188 11.206 54.348", "Ge -5.321 9.460 53.140", "Ge 1.501 3.841 54.894", "Ni -0.135 7.134 45.271", "Ni -1.335 9.552 45.933", "Ge 2.206 6.454 44.744", "Ge 0.991 8.876 46.481", "Ni 2.646 5.574 48.084", "Ni -0.139 7.126 50.902", "Ni -1.337 9.530 51.552", "Ni 1.443 7.974 48.744", "Ge 2.201 6.459 50.348", "Ge 0.309 6.233 47.534", "Ge -0.893 8.646 49.295", "Ge 0.988 8.887 52.121", "Ni 2.635 5.588 53.686", "Ni 1.431 7.996 54.348", "Ge 0.297 6.249 53.140", "Ge -0.906 8.657 54.894", "Ni -2.539 11.969 45.268", "Ni -3.738 14.347 45.934", "Ge -0.217 11.312 44.696", "Ge -5.412 5.678 46.475", "Ni 0.236 10.395 48.085", "Ni -2.543 11.944 50.900", "Ni -3.748 14.345 51.551", "Ni -0.961 12.804 48.740", "Ge -0.205 11.280 50.344", "Ge -2.097 11.066 47.536", "Ge -3.302 13.462 49.292", "Ge -5.431 5.678 52.122", "Ni 0.227 10.404 53.686", "Ni -0.977 12.812 54.348", "Ge -2.110 11.065 53.140", "Ge -3.314 13.473 54.894", "F -6.281 7.786 37.520"]}, "notes_on_the_results": {"warnings": ["In r²SCAN the Fermi level of the clean and doped cells lies at or past a band edge of Ge. Carriers then limit the shift, which depends on the method's gap and the slab's thickness.", "In HSE06 the Fermi level of the clean and doped cells lies at or past a band edge of Ge. Carriers then limit the shift, which depends on the method's gap and the slab's thickness.", "Inside NiGe, r²SCAN puts F 0.16 eV lower in place of Ni, so the main value from there isn't counted from its lowest site."]}, "run_times": ["r²SCAN relaxation in our DFT code, 45 runs (265 to 266 atoms): 540 to 2,253 s each on 32 vCPUs (AMD EPYC).", "search of the dopant's sites with the learned potential PET-MAD (265 atoms): 1,764 s on 16 vCPUs (Intel Xeon).", "r²SCAN single point in our DFT code, 10 runs (2 to 266 atoms): 5 to 608 s each on 16 vCPUs (AMD EPYC).", "run in our DFT code that needed a larger machine, 2 runs (266 atoms): 1,475 to 1,906 s each on 60 vCPUs (AMD EPYC, Intel Xeon).", "r²SCAN relaxation in our DFT code, 2 runs (266 atoms): 1,078 to 1,785 s each on 60 vCPUs (AMD EPYC).", "r²SCAN single point in our DFT code (265 atoms): 443 s on 32 vCPUs (AMD EPYC).", "run in our DFT code that needed a larger machine, 9 runs (265 to 266 atoms): 773 to 1,290 s each on 32 vCPUs (AMD EPYC).", "r²SCAN single point in our DFT code, 9 runs (265 to 266 atoms): 727 to 1,833 s each on 60 vCPUs (AMD EPYC, Intel Xeon).", "HSE06 single point in our DFT code, 8 runs (265 to 266 atoms): 553 to 1,645 s each on 60 vCPUs (AMD EPYC, Intel Xeon).", "r²SCAN band edges of a bulk crystal in our DFT code, 2 runs (2 atoms): 6 to 7 s each on 16 vCPUs (AMD EPYC).", "HSE06 band edges of a bulk crystal in our DFT code (2 atoms): 9 s on 16 vCPUs (AMD EPYC)."]}